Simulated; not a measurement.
{"formula": "YGaTe3", "space_group": "Ama2", "property": "shifts of the vibrations at Γ with pressure", "method": {"name": "harmonic modes at Γ, from force constants by displacements in r²SCAN+rVV10, in cells with 2% less and more volume, with the shape and atoms relaxed", "program": "The DFT code, with our own scripts for the modes and their slopes", "known_error": "In our tests on 14 insulators without moments, half of 62 measured slopes, all under 10 cm⁻¹ per GPa, were met within 0.4, and nine in ten within 1.1."}, "notes": ["A Grüneisen parameter is −d ln ν/d ln V, and a slope is that times the frequency over the bulk modulus, both at zero pressure and 0 K.", "Under 50 cm⁻¹ neither a Grüneisen parameter nor a slope counts as a value, since a small error in the forces can change them much.", "In our tests, two codes' Grüneisen parameters differed by up to 0.15 for lines above 170 cm⁻¹, and mostly by up to 0.4 for those from 90 to 150, and none under 90 was compared. For a line near 90 cm⁻¹ that pressure softens fast, they were −5.9 and −4.4.", "Polar modes are taken at their transverse frequencies.", "Wavevectors q are in the reciprocal axes of the conventional cell. After ≡ comes the shortest equivalent one.", "The values leave out spin–orbit coupling.", "The remaining notes are on the crystal's structure and ground state.", "Without spin–orbit coupling, a narrow gap in r²SCAN+rVV10 of a compound of Sb, Te, Hg or Tl can be too wide as well as too narrow.", "With spin–orbit coupling a gap in r²SCAN+rVV10 is usually too narrow, so it needn't be nearer the real one than the gap without."], "caution": "Some of these results are doubtful; see the notes after them.", "values": {"highest_mode_slope_cm-1_per_GPa": 4.2, "highest_mode_gruneisen_parameter": 0.31, "least_gruneisen_parameter_of_modes_from_50_cm-1": -0.4, "modes": [{"frequency_cm-1": 24, "symmetry": "A2", "allowed_in": "Raman", "gruneisen_parameter": null, "slope_cm-1_per_GPa": null, "kinetic_energy_and_motion": "Te 72%, Y 23%"}, {"frequency_cm-1": 32, "symmetry": "B2", "allowed_in": "Raman and infrared", "gruneisen_parameter": null, "slope_cm-1_per_GPa": null, "kinetic_energy_and_motion": "Te 73%, Ga 19%"}, {"frequency_cm-1": 45, "symmetry": "A1", "allowed_in": "Raman and infrared", "gruneisen_parameter": null, "slope_cm-1_per_GPa": null, "kinetic_energy_and_motion": "Te 74%, Ga 22%"}, {"frequency_cm-1": 49, "symmetry": "B1", "allowed_in": "Raman and infrared", "gruneisen_parameter": null, "slope_cm-1_per_GPa": null, "kinetic_energy_and_motion": "Te 66%, Ga 23%"}, {"frequency_cm-1": 51, "symmetry": "A2", "allowed_in": "Raman", "gruneisen_parameter": 1.1, "slope_cm-1_per_GPa": 3.4, "kinetic_energy_and_motion": "Te 62%, Ga 33%"}, {"frequency_cm-1": 52, "symmetry": "A1", "allowed_in": "Raman and infrared", "gruneisen_parameter": 1.0, "slope_cm-1_per_GPa": 3.1, "kinetic_energy_and_motion": "Te 83%"}, {"frequency_cm-1": 55, "symmetry": "B2", "allowed_in": "Raman and infrared", "gruneisen_parameter": -0.4, "slope_cm-1_per_GPa": -1.3, "kinetic_energy_and_motion": "Te 73%, Ga 16%"}, {"frequency_cm-1": 71, "symmetry": "B2", "allowed_in": "Raman and infrared", "gruneisen_parameter": 0.3, "slope_cm-1_per_GPa": 1.2, "kinetic_energy_and_motion": "Te 87%"}, {"frequency_cm-1": 78, "symmetry": "A1", "allowed_in": "Raman and infrared", "gruneisen_parameter": 1.2, "slope_cm-1_per_GPa": 5.6, "kinetic_energy_and_motion": "Te 62%, Y 34%"}, {"frequency_cm-1": 85, "symmetry": "B1", "allowed_in": "Raman and infrared", "gruneisen_parameter": 0.1, "slope_cm-1_per_GPa": 0.8, "kinetic_energy_and_motion": "Te 98%"}, {"frequency_cm-1": 87, "symmetry": "A2", "allowed_in": "Raman", "gruneisen_parameter": 0.2, "slope_cm-1_per_GPa": 1.2, "kinetic_energy_and_motion": "Te 99%"}, {"frequency_cm-1": 105, "symmetry": "A1", "allowed_in": "Raman and infrared", "gruneisen_parameter": 0.8, "slope_cm-1_per_GPa": 5.0, "kinetic_energy_and_motion": "Te 84%"}, {"frequency_cm-1": 119, "symmetry": "A1", "allowed_in": "Raman and infrared", "gruneisen_parameter": 0.2, "slope_cm-1_per_GPa": 1.6, "kinetic_energy_and_motion": "Te 80%, Y 15%"}, {"frequency_cm-1": 122, "symmetry": "B2", "allowed_in": "Raman and infrared", "gruneisen_parameter": 0.2, "slope_cm-1_per_GPa": 1.4, "kinetic_energy_and_motion": "Te 87%"}, {"frequency_cm-1": 132, "symmetry": "B2", "allowed_in": "Raman and infrared", "gruneisen_parameter": 0.5, "slope_cm-1_per_GPa": 3.7, "kinetic_energy_and_motion": "Te 92%"}, {"frequency_cm-1": 138, "symmetry": "B1", "allowed_in": "Raman and infrared", "gruneisen_parameter": 0.3, "slope_cm-1_per_GPa": 2.4, "kinetic_energy_and_motion": "Y 71%, Te 29%"}, {"frequency_cm-1": 139, "symmetry": "A2", "allowed_in": "Raman", "gruneisen_parameter": 0.3, "slope_cm-1_per_GPa": 2.6, "kinetic_energy_and_motion": "Y 71%, Te 29%"}, {"frequency_cm-1": 154, "symmetry": "B2", "allowed_in": "Raman and infrared", "gruneisen_parameter": 0.6, "slope_cm-1_per_GPa": 5.2, "kinetic_energy_and_motion": "Y 71%, Te 19%"}, {"frequency_cm-1": 160, "symmetry": "A1", "allowed_in": "Raman and infrared", "gruneisen_parameter": 1.0, "slope_cm-1_per_GPa": 9.6, "kinetic_energy_and_motion": "Te 54%, Y 41%"}, {"frequency_cm-1": 167, "symmetry": "B1", "allowed_in": "Raman and infrared", "gruneisen_parameter": 0.6, "slope_cm-1_per_GPa": 6.1, "kinetic_energy_and_motion": "Ga 64%, Te 36%; stretches Ga–Te"}, {"frequency_cm-1": 170, "symmetry": "A2", "allowed_in": "Raman", "gruneisen_parameter": 0.83, "slope_cm-1_per_GPa": 8.6, "kinetic_energy_and_motion": "Ga 61%, Te 39%; stretches Ga–Te"}, {"frequency_cm-1": 174, "symmetry": "A1", "allowed_in": "Raman and infrared", "gruneisen_parameter": 0.32, "slope_cm-1_per_GPa": 3.3, "kinetic_energy_and_motion": "Y 43%, Te 42%"}, {"frequency_cm-1": 175, "symmetry": "B2", "allowed_in": "Raman and infrared", "gruneisen_parameter": 0.39, "slope_cm-1_per_GPa": 4.1, "kinetic_energy_and_motion": "Te 42%, Y 36%, Ga 22%"}, {"frequency_cm-1": 202, "symmetry": "B2", "allowed_in": "Raman and infrared", "gruneisen_parameter": 0.14, "slope_cm-1_per_GPa": 1.7, "kinetic_energy_and_motion": "Ga 40%, Te 34%, Y 26%; stretches Ga–Te"}, {"frequency_cm-1": 208, "symmetry": "A1", "allowed_in": "Raman and infrared", "gruneisen_parameter": 0.28, "slope_cm-1_per_GPa": 3.5, "kinetic_energy_and_motion": "Ga 48%, Te 28%, Y 24%; stretches Ga–Te"}, {"frequency_cm-1": 220, "symmetry": "A1", "allowed_in": "Raman and infrared", "gruneisen_parameter": 0.36, "slope_cm-1_per_GPa": 4.8, "kinetic_energy_and_motion": "Ga 73%, Te 23%; stretches Ga–Te"}, {"frequency_cm-1": 223, "symmetry": "B2", "allowed_in": "Raman and infrared", "gruneisen_parameter": 0.31, "slope_cm-1_per_GPa": 4.2, "kinetic_energy_and_motion": "Ga 70%, Te 22%; stretches Ga–Te"}], "bulk_modulus_GPa": 17, "percent_change_of_axes_for_1_percent_of_volume": {"a": 0.09, "b": 0.69, "c": 0.21}}, "structure": {"cell": {"a": 4.266, "b": 23.641, "c": 7.068}, "sites": [["Y", "4b", 0.25, 0.168, 0], ["Ga", "4b", 0.25, 0.3784, 0.0747], ["Te", "4b", 0.25, 0.0687, 0.7189], ["Te", "4b", 0.25, 0.2769, 0.2401], ["Te", "4b", 0.25, 0.3959, 0.7139]], "relaxed_in": "r²SCAN+rVV10", "starting_structure": "a guess, made by putting other elements into a known structure and scaling its cell"}, "ground_state": {"method": "r²SCAN+rVV10", "program": "dft", "energy_above_hull_meV_per_atom": 55, "magnetic_order": "none"}, "notes_on_the_results": {"notes": ["Its harmonic spectrum, by frozen waves, has a mode of 10i cm⁻¹ at the zone-boundary point q = (0, 0, 1) ≡ (0, 1, 0), so the crystal may distort at 0 K, and all of this is for the undistorted structure."]}, "run_times": {"this_property": ["r²SCAN+rVV10 relaxation in a fixed cell, 6 runs (10 atoms, 112 k-points): from 14 s (1 step) to 29 s (6 steps) on 16 vCPUs (AMD EPYC), summing to 2.3 min.", "r²SCAN+rVV10 finite-difference Γ-point phonons with their ground state, 4 runs (10 atoms): from 3.6 min (112 k-points) to 17 min (440 k-points) on 16 vCPUs, summing to 36 min.", "Together these used 10 vCPU-hours."]}}